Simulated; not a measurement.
{"title": "Dissociative adsorption, on bare Cu(111): Pt(MeCp)Me₃ dissociates at its bond to Me", "sort": "dissociative adsorption", "process": "Steps of this sort occur in chemical vapour and atomic layer deposition. These molecules and this surface are one of many combinations that were calculated for comparison, and need not be a working process.", "equation": "Pt(MeCp)Me₃ → Pt(MeCp)Me₂* + Me*", "notation": "A star marks what is bound to the surface. MeCp is methylcyclopentadienyl and Me is methyl.", "surface": "bare Cu(111)", "molecules": ["Pt(MeCp)Me₃, trimethyl(methylcyclopentadienyl)platinum"], "series": [{"series": "on several surfaces: Pt(MeCp)Me₃ dissociates at its bond to Me", "what_changes": "the surface", "here": "bare Cu(111)"}], "method": {"slab": "The slab was cut from the bulk crystal, with 4 atomic layers. The lowest 2 are held at the bulk's places. The cell has r²SCAN+rVV10's own lattice constants. For this record DFT relaxed all but the 32 held atoms of the slab's 64 (Cu₆₄), in a periodic cell of 10.07 by 10.07 Å at 120° (0.88 nm²) that is 25 Å high.", "dft": "Plane-wave PAW DFT in our DFT code, with a cutoff of 570 eV (around which the plane waves fade out), a 4×4 mesh of k-points shifted from Γ by 0.5 and 0.5 of a step, Gaussian smearing of 0.2 eV and a dipole correction. Each gas is one molecule in a box, at the same cutoff. Structures were converged on r²SCAN+rVV10's own forces, to 0.03 eV/Å unless a doubt says otherwise, by our optimiser, in which a learned potential only chooses the next point. Each energy is then a single point with a search for lower electronic states, magnetic ones included. The values in rev-vdW-DF2 and RPBE are such single points on r²SCAN+rVV10's structures, and not those methods' own minima or saddles. RPBE has no dispersion term, so can put a state that dispersion binds, as it does a large adsorbed molecule, far too high.", "search": "Paths were searched with the potential PET-MAD (PET-MAD-S 1.6, learned from r²SCAN without spin), with D3(BJ) added. From 6 choices of reacting atoms it relaxed 224 poses with the bonds half made, tried to climb from 32 of them to saddles, and drove the bonds from 20 other starts, and found 18 paths, repeats included. The choices were of these sorts: over one Cu atom; with the molecule's Pt brought to a Cu atom bonded to nine Cu, and its C to a Cu atom bonded to nine Cu; with only the ligand brought to a Cu atom bonded to nine Cu. A second learned potential made 190 further searches for saddles and relaxed 200 poses of the adsorbed gas. The path that is given began as the second potential's proposal. 5 of the lowest paths were then tried in DFT. The record gives one that runs downhill from the gas if there is one, and otherwise the lowest, preferring those without side reactions. Each saddle has a negative curvature in DFT, and was followed down on both sides. A lower path, or another reaction altogether, may exist. Any barrier between the gas and the path's start wasn't searched for in DFT.", "zero_point_terms": "They are harmonic, from the vibrations of 6 atoms at and around the reacting bonds, with all the others held. Each is for r²SCAN+rVV10's own states, and needn't suit a method whose value is between others. None is given for a value whose free molecule isn't wholly among those atoms.", "warnings": "The optimiser's points go through the program's interface for dynamics, which can warn of a trajectory's energy whenever the search jumps to an unrelated structure. A real change of electronic state at a given structure shows against its single point, and is then listed as a doubt."}, "known_errors": ["This sort of step missed our check against measurements. Against 10 barriers from the gas to the dissociation of H₂, CH₄ and NH₃ on elemental metals, derived from experiments, r²SCAN+rVV10 was off by 0.34 eV on average (55% of their mean size), and too low in 9. Of 24 differences over 0.3 eV between those cases, r²SCAN+rVV10 had the right sign in 24, and was off by 0.26 eV (35%) on average. Most of the references are for a rigid face, where ours relaxes. That of H₂ on Ru is on the way in from the gas, where ours is a later saddle. No precursor was checked.", "In 97 random steps of this kind, searched with one potential, a second search with twice the tries found a path more than 0.1 eV lower, or one with no barrier, in 16, where barriers averaged 0.9 eV. Three slower ones hadn't ended, and neither search can find a mechanism that wasn't among its routes.", "On our structures, mostly of non-metals, VASP's single points repeated 133 of r²SCAN+rVV10's barriers to 0.008 eV on average (1% of their mean size), and 159 reaction energies to 0.012 eV (1%). A finer k-mesh moved such values by under 0.01 eV on average (under 1%), and by 0.17 eV at most.", "Energies are electronic ones, extrapolated to no smearing, with no zero-point, thermal or entropy terms and no spin–orbit coupling. They hold for this slab and coverage, and the slab's size wasn't varied for this case."], "doubts": ["Some of these results are doubtful; see the notes after them."], "reacting_bonds": {"site_and_mechanism": "over one Cu atom", "bonds_to_break": ["Pt65–C79"], "pairs_that_the_search_drew_together": ["Pt65–Cu60", "C79–Cu60"]}, "outcome": "One saddle was found on the path.", "values": [{"quantity": "barrier", "definition": "The energy of the saddle less that of the path's start.", "eV": {"r²SCAN+rVV10": 0.12, "rev-vdW-DF2": 0.14, "RPBE": 0.14}, "agreement": "The slab's 2 methods with dispersion span 0.02 eV, or 17% of r²SCAN+rVV10's value.", "zero_point_term_to_add_eV": {"r²SCAN+rVV10": -0.05}}, {"quantity": "saddle's energy from the gas", "definition": "The energy of the saddle less that of the reactants apart. It's negative where the saddle lies below the gas's level.", "eV": {"r²SCAN+rVV10": -0.89, "rev-vdW-DF2": -0.2, "RPBE": 2.2}, "agreement": "The slab's 2 methods with dispersion agree on the sign, and span 0.69 eV, or 78% of r²SCAN+rVV10's value. RPBE, without dispersion, has the opposite sign to r²SCAN+rVV10."}, {"quantity": "reverse barrier, with further reactions", "definition": "The energy of the saddle less that of the path's end. It isn't that of the equation as written, since other bonds have changed too (in the path's end, Cu51–C66, Cu51–C71, Cu54–Pt65, Cu55–Pt65, Cu59–Pt65, Cu62–C70 and Cu63–C69 formed, and Pt65–C66, Pt65–C67, Pt65–C69, Pt65–C70 and Pt65–C71 parted).", "eV": {"r²SCAN+rVV10": 1.23, "rev-vdW-DF2": 1.14, "RPBE": 1.21}, "agreement": "The slab's 2 methods with dispersion span 0.09 eV, or 7% of r²SCAN+rVV10's value.", "zero_point_term_to_add_eV": {"r²SCAN+rVV10": -0.02}}, {"quantity": "largest rise", "definition": "Each method's own largest rise from one state to a later one, between the reactants and the products, among the states that it calculated. In r²SCAN+rVV10 it's from the path's start to the saddle.", "eV": {"r²SCAN+rVV10": 0.12, "rev-vdW-DF2": 0.14, "RPBE": 2.2}, "agreement": "The slab's 2 methods with dispersion span 0.02 eV, or 17% of r²SCAN+rVV10's value.", "zero_point_term_to_add_eV": {"r²SCAN+rVV10": -0.05}}, {"quantity": "adsorption energy", "definition": "The energy of the path's start less that of the reactants apart. It's negative where the gas binds, before it reacts. In that state a ligand has slipped on its centre (Pt65–C66, Pt65–C67 and Pt65–C69 parted). Only places near the reacting sites were searched.", "eV": {"r²SCAN+rVV10": -1.01, "rev-vdW-DF2": -0.35, "RPBE": 2.06}, "agreement": "The slab's 2 methods with dispersion agree on the sign, and span 0.66 eV, or 65% of r²SCAN+rVV10's value. RPBE, without dispersion, has the opposite sign to r²SCAN+rVV10."}, {"quantity": "reaction energy, with further reactions", "definition": "The energy of the path's end less that of the reactants apart. It's negative where the step releases energy. The product is the minimum in which this path ends, and may not be the lowest. It isn't that of the equation as written, since other bonds have changed too (in the path's end, Cu51–C66, Cu51–C71, Cu54–Pt65, Cu55–Pt65, Cu59–Pt65, Cu62–C70 and Cu63–C69 formed, and Pt65–C66, Pt65–C67, Pt65–C69, Pt65–C70 and Pt65–C71 parted).", "eV": {"r²SCAN+rVV10": -2.12, "rev-vdW-DF2": -1.34, "RPBE": 0.99}, "agreement": "The slab's 2 methods with dispersion agree on the sign, and span 0.78 eV, or 37% of r²SCAN+rVV10's value. RPBE, without dispersion, has the opposite sign to r²SCAN+rVV10."}, {"quantity": "reaction energy to the lowest product found", "definition": "The same equation's energy, to the lowest product of a separate search over sites and conformers, which a learned potential proposed and DFT relaxed. No path to that product was calculated. This case's series take this value. Its route or site, before it relaxed: with only the ligand brought to a Cu atom bonded to nine Cu. In it C83 is bonded to H86, H85, H84, Cu64, Cu60 and Cu61.", "eV": {"r²SCAN+rVV10": -1.36, "rev-vdW-DF2": -0.77, "RPBE": 1.19}, "agreement": "The slab's 2 methods with dispersion agree on the sign, and span 0.59 eV, or 43% of r²SCAN+rVV10's value. RPBE, without dispersion, has the opposite sign to r²SCAN+rVV10."}], "rate_constants": {"about": "log₁₀ of rates in s⁻¹ over one saddle at one site, by harmonic transition-state theory. Each takes its method's energies, and r²SCAN+rVV10's quantum vibrations of the atoms that the zero-point terms cover, with those under 50 cm⁻¹ raised to that. The spread is that of the methods with dispersion. It isn't the whole error, since tunnelling, other paths, anharmonic motion and the other atoms' entropy are left out. None is given where a barrier is too low for the theory, or from a molecule that the method binds by under 3kT. They haven't been checked against measurements, and aren't rates of growth or etching.", "tables": [{"of": "From the path's start over the saddle. The molecule can desorb instead, so this doesn't rank gases by how readily they react.", "rates": [{"celsius": 100, "log10_per_second": {"r²SCAN+rVV10": 11.9, "rev-vdW-DF2": 11.6, "RPBE": null}, "spread_in_decades": 0.3}, {"celsius": 200, "log10_per_second": {"r²SCAN+rVV10": null, "rev-vdW-DF2": 11.9, "RPBE": null}}, {"celsius": 300, "log10_per_second": {"r²SCAN+rVV10": null, "rev-vdW-DF2": 12.1, "RPBE": null}}]}]}, "states": {"about": "All of these are r²SCAN+rVV10's, unless a key names another method. An atom's number is its place in the cell, and a bonded neighbour is any atom within about 1.3 times the sum of the covalent radii, which at a saddle can be a mere contact. Energies count from the surface before the step, with any arriving gas far away. An imaginary wavenumber is from DFT's curvature along a direction that the optimiser's model gave, so its size is a lower limit. Stiff vibrations are the harmonic ones above 1300 cm⁻¹, of the atoms around the reacting bonds alone. Where a molecule has no bound empty level, its LUMO is a state of its box. A d band's centre is taken from 10 eV below the Fermi level to 5 eV above. The dipole is the whole cell's, and is positive where its positive end is on top.", "in_order": [{"state": "the surface before the step", "is": "a minimum", "bonded_neighbours_Å": {"Cu60": "9 Cu at 2.50 to 2.52"}, "bader_charges_e": {"Cu60": -0.03}, "work_function_eV": 4.93, "d_band_centres_from_the_fermi_level_eV": {"Cu60": -2.64}, "dipole_e_Å": 0.0}, {"state": "the arriving gas", "is": "a molecule of PtC₉H₁₆", "lengths_Å": {"Pt65–C79": 2.06}, "stiff_vibrations_per_cm": [1455, 1467, 3013, 3096, 3114], "bonded_neighbours_Å": {"Pt65": "8 C at 2.06 to 2.35", "C79": "H81 1.09, H82 1.09, H80 1.09, Pt65 2.06"}, "bader_charges_e": {"Pt65": 0.55, "C79": -0.07}, "homo_lumo_gap_eV": {"r²SCAN+rVV10": 4.37}}, {"state": "the path's start", "is": "a minimum", "energy_eV": -1.01, "lengths_Å": {"Pt65–C79": 2.14, "Pt65–Cu60": 2.57, "C79–Cu60": 2.71}, "stiff_vibrations_per_cm": [1394, 1443, 2840, 2972, 3013], "bonded_neighbours_Å": {"Cu60": "9 Cu at 2.47 to 2.61, Pt65 2.57", "Pt65": "C83 2.06, C87 2.14, C79 2.14, C70 2.33, Cu55 2.56, Cu60 2.57, Cu56 2.96", "C79": "H82 1.10, H80 1.10, H81 1.11, Pt65 2.14"}, "bader_charges_e": {"Cu60": 0.09, "Pt65": 0.22, "C79": -0.21, "sum over the atoms from the gas": -0.86}, "work_function_eV": 4.01, "dipole_e_Å": 0.46, "other_bonds_since_the_reactants": "Cu55–Pt65, Cu56–Pt65, Cu59–C71 and Cu64–C66 formed, and Pt65–C66, Pt65–C67 and Pt65–C69 parted"}, {"state": "the saddle", "is": "a saddle", "energy_eV": -0.89, "lengths_Å": {"Pt65–C79": 2.43, "Pt65–Cu60": 2.65, "C79–Cu60": 2.1}, "imaginary_wavenumber_per_cm": 147, "stiff_vibrations_per_cm": [1366, 1396, 2857, 2887, 2993], "bonded_neighbours_Å": {"Cu60": "C79 2.10, 9 Cu at 2.50 to 2.61, Pt65 2.65", "Pt65": "C87 2.06, C83 2.06, C70 2.31, C79 2.43, C71 2.50, Cu55 2.53, Cu60 2.65, Cu59 2.92", "C79": "H82 1.10, H81 1.11, H80 1.11, Cu60 2.10, Pt65 2.43"}, "bader_charges_e": {"Cu60": 0.16, "Pt65": 0.23, "C79": -0.36, "sum over the atoms from the gas": -0.84}, "work_function_eV": 3.85, "dipole_e_Å": 0.54, "other_bonds_since_the_reactants": "Cu55–Pt65, Cu59–Pt65, Cu59–C71, Cu63–C66 and Cu64–C66 formed, and Pt65–C66, Pt65–C67 and Pt65–C69 parted"}, {"state": "the path's end", "is": "a minimum", "energy_eV": -2.12, "lengths_Å": {"Pt65–C79": 4.26, "Pt65–Cu60": 3.38, "C79–Cu60": 2.21}, "stiff_vibrations_per_cm": [1402, 1410, 2922, 2985, 3007], "bonded_neighbours_Å": {"Cu60": "C79 2.21, 9 Cu at 2.50 to 2.59", "Pt65": "C83 2.04, C87 2.05, Cu59 2.46, Cu55 2.51, Cu54 2.57", "C79": "H80 1.10, H81 1.10, H82 1.10, Cu61 2.19, Cu60 2.21, Cu57 2.25"}, "bader_charges_e": {"Cu60": 0.15, "Pt65": -0.09, "C79": -0.41, "sum over the atoms from the gas": -1.04}, "work_function_eV": 4.0, "dipole_e_Å": 0.47, "other_bonds_since_the_reactants": "Cu51–C66, Cu51–C71, Cu54–Pt65, Cu55–Pt65, Cu57–C79, Cu59–Pt65, Cu61–C79, Cu62–C70 and 1 more formed, and Pt65–C66, Pt65–C67, Pt65–C69, Pt65–C70 and Pt65–C71 parted"}]}, "structures": {"about": "Positions in Å of the reacting groups and the atoms that hold them, with the vacuum along +z. The slab is periodic in its plane, so two bonded atoms may be printed a cell apart. The minima and saddles are r²SCAN+rVV10's.", "the path's start": "Cu51 2.49 1.43 12.08; Cu54 6.29 -0.76 12.11; Cu55 5.01 1.41 12.18; Cu56 3.78 3.61 12.19; Cu57 5.01 5.86 12.11; Cu59 7.50 1.47 12.25; Cu60 6.29 3.68 12.15; Cu61 7.57 5.83 12.10; Cu62 6.28 8.00 12.12; Cu63 10.08 1.46 12.13; Cu64 8.83 3.60 12.29; Pt65 5.54 2.62 14.36; C66 9.11 2.54 14.16; C67 9.20 3.61 15.15; C68 10.24 4.68 15.19; C69 8.19 3.46 16.06; C70 7.40 2.32 15.73; C71 7.95 1.73 14.57; H72 10.05 1.95 14.06; H73 11.20 4.32 14.81; H74 10.38 5.05 16.21; H75 9.96 5.54 14.57; H76 8.00 4.13 16.89; H77 6.77 1.80 16.44; H78 7.89 0.66 14.38; C79 5.89 4.72 14.61; H80 5.75 4.83 15.70; H81 5.14 5.40 14.17; H82 6.89 5.12 14.40; C83 3.58 3.12 14.76; H84 3.63 3.31 15.84; H85 2.87 2.31 14.58; H86 3.22 4.05 14.29; C87 4.99 0.61 14.84; H88 4.81 0.67 15.92; H89 4.05 0.23 14.40; H90 5.76 -0.15 14.67", "the saddle": "Cu51 2.50 1.43 12.09; Cu54 6.28 -0.75 12.11; Cu55 4.99 1.42 12.14; Cu56 3.75 3.62 12.12; Cu57 5.00 5.85 12.11; Cu59 7.51 1.45 12.27; Cu60 6.27 3.70 12.31; Cu61 7.58 5.84 12.10; Cu62 6.29 8.00 12.11; Cu63 10.08 1.47 12.14; Cu64 8.84 3.59 12.27; Pt65 5.70 2.22 14.43; C66 9.19 2.30 14.12; C67 9.28 3.39 15.09; C68 10.31 4.46 15.12; C69 8.30 3.21 16.04; C70 7.57 2.02 15.78; C71 8.07 1.45 14.58; H72 10.15 1.74 14.02; H73 11.25 4.13 14.67; H74 10.51 4.77 16.15; H75 9.99 5.36 14.56; H76 8.14 3.86 16.89; H77 7.01 1.48 16.53; H78 8.07 0.37 14.40; C79 6.12 4.60 14.20; H80 5.95 4.22 15.22; H81 5.31 5.36 14.12; H82 7.08 5.12 14.29; C83 3.74 2.74 14.83; H84 3.72 2.88 15.92; H85 3.01 1.97 14.58; H86 3.43 3.69 14.38; C87 5.16 0.35 15.11; H88 4.96 0.43 16.18; H89 4.26 -0.03 14.63; H90 5.97 -0.37 14.95", "the path's end": "Cu51 2.57 1.49 12.24; Cu54 6.27 -0.76 12.13; Cu55 5.04 1.46 12.11; Cu56 3.76 3.65 12.08; Cu57 5.03 5.79 12.19; Cu59 7.57 1.48 12.09; Cu60 6.30 3.62 12.23; Cu61 7.53 5.79 12.19; Cu62 6.26 8.02 12.19; Cu63 10.02 1.48 12.25; Cu64 8.82 3.65 12.06; Pt65 6.38 0.84 14.14; C66 12.34 1.81 14.41; C67 10.95 2.14 14.53; C68 10.41 3.44 15.04; C69 10.21 0.94 14.42; C70 11.13 -0.15 14.28; C71 12.45 0.40 14.30; H72 13.15 2.48 14.65; H73 10.94 4.31 14.63; H74 10.53 3.48 16.13; H75 9.35 3.55 14.82; H76 9.15 0.84 14.65; H77 10.88 -1.17 14.55; H78 13.37 -0.16 14.43; C79 6.34 5.09 13.88; H80 6.44 4.09 14.30; H81 5.42 5.51 14.31; H82 7.17 5.68 14.30; C83 5.68 1.84 15.78; H84 6.54 2.11 16.41; H85 5.00 1.22 16.36; H86 5.17 2.75 15.45; C87 6.62 -0.73 15.43; H88 6.91 -0.40 16.42; H89 5.67 -1.27 15.49; H90 7.38 -1.40 15.01"}, "notes_on_the_results": {"doubts": ["By the path's end, Cu51–C66, Cu51–C71, Cu54–Pt65, Cu55–Pt65, Cu59–Pt65, Cu62–C70 and Cu63–C69 formed, and Pt65–C66, Pt65–C67, Pt65–C69, Pt65–C70 and Pt65–C71 parted too. The equation doesn't show that, and the energies include it.", "In the saddle the molecule comes within 2.3 Å of its periodic image, so the values are those of a crowded layer.", "The path starts where Pt65–C66, Pt65–C67 and Pt65–C69 parted already. No path up to there was converged, so a higher saddle may come first."]}, "run_times": ["search for the step's paths with the learned potential PET-MAD and D3(BJ) (90 atoms): 4,980 s on 16 vCPUs (AMD EPYC).", "first guesses at the step's saddles with the learned potential PET-MAD and D3(BJ) (90 atoms): 523 s on 16 vCPUs (AMD EPYC).", "searches for saddles and their ends with a learned potential, and not DFT, 3 runs (90 atoms): 52 to 263 s each on one shared H100.", "turning groups about their bonds, with no energies: 3 s on 4 vCPUs (AMD EPYC).", "relaxations with a learned potential, and not DFT, 2 runs (90 atoms): 27 to 68 s each on one shared H100.", "checks of the proposed structures with the learned potential PET-MAD and D3(BJ), 2 runs (90 atoms): 36 to 204 s each on 8 vCPUs (Intel Xeon).", "r²SCAN+rVV10 relaxation in our DFT code, with the learned potential PET-MAD choosing the steps, 8 runs (64 to 90 atoms): 83 to 989 s each on 16 vCPUs (AMD EPYC, Intel Xeon).", "r²SCAN+rVV10 single point in our DFT code, with a search for lower electronic states, 11 runs (64 to 90 atoms): 601 to 1,913 s each on 16 vCPUs (AMD EPYC, Intel Xeon).", "r²SCAN+rVV10 relaxation of a molecule in our DFT code, with the learned potential PET-MAD choosing the steps (26 atoms): 58 s on 8 vCPUs (AMD EPYC).", "r²SCAN+rVV10 single point of a molecule in our DFT code, with a search for lower electronic states (26 atoms): 50 s on 8 vCPUs (AMD EPYC).", "r²SCAN+rVV10 search for saddles and their ends in our DFT code, with the learned potential PET-MAD choosing the steps (90 atoms): 7,769 s on 16 vCPUs (AMD EPYC).", "search for the lowest product with the learned potential PET-MAD and D3(BJ) (90 atoms): 409 s on 16 vCPUs (Intel Xeon).", "rev-vdW-DF2 single point in our DFT code, with a search for lower electronic states, 2 runs (64 to 90 atoms): 457 to 813 s each on 16 vCPUs (AMD EPYC, Intel Xeon).", "RPBE single point in our DFT code, with a search for lower electronic states, 2 runs (64 to 90 atoms): 380 to 758 s each on 16 vCPUs (AMD EPYC, Intel Xeon).", "rev-vdW-DF2 single point of a molecule in our DFT code, with a search for lower electronic states (26 atoms): 46 s on 8 vCPUs (AMD EPYC).", "RPBE single point of a molecule in our DFT code, with a search for lower electronic states (26 atoms): 22 s on 8 vCPUs (AMD EPYC).", "rev-vdW-DF2 single points on 3 structures in our DFT code, with a search for lower electronic states (90 atoms): 4,006 s on 16 vCPUs (Intel Xeon).", "RPBE single points on 3 structures in our DFT code, with a search for lower electronic states (90 atoms): 3,765 s on 16 vCPUs (Intel Xeon).", "r²SCAN+rVV10 force constants by finite differences in our DFT code, 4 runs (64 to 90 atoms): 329 to 4,204 s each on 16 vCPUs (AMD EPYC, Intel Xeon).", "r²SCAN+rVV10 force constants by finite differences in our DFT code (26 atoms): 620 s on 8 vCPUs (AMD EPYC 9755)."]}